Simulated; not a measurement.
{"material": "amorphous SiO₂/largely crystalline HfO₂ with an oxide layer of 75% Ca and 25% Mg", "family": "dipole layers between amorphous silica and largely crystalline hafnia", "design": {"dopant": "Ca", "codopant": "Mg", "share": 25}, "added_cations_1e14_per_cm2": {"Ca": 5.44, "Mg": 1.81}, "method": "Learned potentials made this structure. NEP89 quenched the two films, and PET-MAD relaxed them, and then, with every mass set to 25 u, melted the middle of the stack at 5000 K, held it at 3200 K for 4.5 ps, cooled it to 1400 K in 9 ps and then to 100 K, and relaxed it. r²SCAN at 500 eV (PAW, Γ point, dipole correction) then relaxed it for up to 12 steps, towards 0.12 eV/Å. Atoms tagged 0 stayed where the potentials put them, and those tagged 2 moved as one body. The undoped stacks' and crystalline oxides' values were calculated beforehand in the DFT code, with the same PAW files. A threshold shift is the vacuum step of a blank, which is the same stack with a layer of HfO₂, less this stack's.", "check_against_measurements": "This method missed its check: for six elements, differences between mean shifts were 0.32 V off, where 0.25 was allowed and predicting no change gives 0.44. That supports a large change's direction, and not its size. The other quantities are unchecked. No measured shift was compared for Ca.", "limits": "There is no silicon channel, gate metal or fixed charge, and the layer was put at the interface by hand. The potentials have no explicit long-range electrostatics. PET-MAD's energies favour large dipoles more than r²SCAN's do, so it probably exaggerates differences between layers. The slab's free faces can set its gap. The melt's height is fixed by an assumed volume for each oxide, which the added thickness mostly repeats.", "note": "This is one small glass. Its step scatters from glass to glass by 0.6 to 1.2 V, depending on the layer, so only the mean of many is a prediction. A state's shares are as the DFT code divides it among the atoms, and another division would give other shares.", "zero_of_the_shifts": "The blank only adds HfO₂ to HfO₂, which should shift nothing, yet its vacuum step lies 0.26 ± 0.05 V from that of the stack with no layer, for an unknown cause. So the zero of these shifts is unsure by about that much, and those from the blank were mostly more negative than the measured ones.", "threshold_shift_of_all_cells_V": {"mean": -0.756, "standard_error": 0.079, "cells": 127, "mean_from_the_stack_with_no_layer": -0.495}, "r2SCAN": {"vacuum_step_hafnia_less_silica_eV": -0.552, "slab_gap_eV": 4.18, "highest_filled_state_shares": {"O": 0.93, "Si": 0.02, "Hf": 0.01, "Ca": 0.03, "Mg": 0.01}, "lowest_empty_state_shares": {"O": 0.44, "Si": 0.02, "Hf": 0.53, "Ca": 0.01, "Mg": 0.0}, "threshold_shift_V": -1.15, "largest_force_left_eV_per_angstrom": 0.115, "dopants": {"Ca": {"effective_coordination_number": 4.55, "oxygen_bond_angstrom": 2.349, "share_of_its_oxygens_on_Si": 0.77, "share_of_its_oxygens_on_Hf": 0.27}, "Mg": {"effective_coordination_number": 3.67, "oxygen_bond_angstrom": 1.983, "share_of_its_oxygens_on_Si": 0.62, "share_of_its_oxygens_on_Hf": 0.38}}, "Si_O_Si_bridges": 39, "oxygens_on_one_Si": 18, "O_O_bonds": 0}, "structure_from_the_learned_potentials": {"cell_angstrom": [10.5, 10.5, 28.0], "elements": "O O O O O Si Si Si Si O Si Si O O O O O O O O Si Si O O Si Si O O O O Si O O Si Si O O Si O O Si Si Si Si O Si O O O O O O Si Si O O O Si O O O O O Si O O O O O Si O O Hf O Hf Hf Hf Hf O O O O O O O O O O O Hf O O O O O O O O O O O O O O Hf Hf Hf O O O O O Hf Hf Hf O O O O O Hf Hf Hf Hf Hf Hf O Hf O Hf Hf O O O O O Hf Hf O O Hf O O O O O Ca O O O Ca Ca O Ca Ca Ca O Mg O Mg", "tags": "0110100111100100111001010110001111000011111110111000011100000000001110012211112111212112212221211212122112122121212112121221222211221111212221121111111111111111", "positions_angstrom": [[1.5, 6.109, 8.41], [9.479, 6.273, 12.59], [0.458, 10.244, 15.29], [9.453, 1.032, 5.084], [9.38, 8.562, 13.918], [4.208, 8.184, 6.089], [9.647, 2.476, 5.878], [9.14, 6.938, 14.064], [0.173, 9.589, 13.85], [3.969, 9.969, 10.872], [7.146, 4.542, 9.361], [3.072, 6.487, 8.277], [7.533, 4.379, 7.78], [9.441, 1.615, 16.766], [8.498, 3.562, 5.465], [2.8, 2.696, 7.403], [2.152, 1.596, 9.666], [2.658, 3.977, 10.775], [2.11, 3.58, 15.658], [9.347, 2.106, 7.442], [7.524, 4.675, 6.194], [9.483, 5.433, 11.209], [7.769, 8.031, 7.522], [4.454, 2.022, 10.881], [6.704, 9.218, 7.552], [0.285, 7.237, 8.812], [3.675, 5.14, 14.113], [3.265, 4.152, 5.318], [8.193, 6.123, 5.809], [9.105, 8.671, 5.282], [2.888, 2.445, 11.058], [9.496, 2.273, 14.073], [8.918, 0.89, 9.588], [8.894, 2.697, 15.56], [9.963, 10.041, 5.595], [0.976, 9.902, 5.076], [5.645, 8.907, 6.367], [2.952, 1.328, 8.267], [6.451, 0.471, 10.371], [10.424, 4.16, 11.412], [3.564, 4.324, 15.47], [5.458, 7.188, 9.756], [7.623, 1.602, 10.36], [8.75, 1.147, 13.134], [9.999, 6.228, 9.849], [2.338, 2.895, 5.846], [7.497, 0.517, 13.909], [3.829, 6.868, 9.66], [6.083, 5.756, 9.249], [3.351, 7.867, 7.442], [0.69, 3.065, 5.714], [9.98, 10.101, 7.217], [4.397, 5.188, 5.957], [4.847, 0.611, 10.161], [5.884, 8.577, 8.911], [4.795, 3.217, 15.56], [5.934, 4.643, 5.754], [2.359, 10.478, 5.691], [3.961, 5.355, 7.525], [3.424, 9.337, 5.269], [2.252, 0.192, 7.323], [2.692, 1.472, 5.096], [4.458, 0.77, 8.531], [8.807, 7.499, 6.415], [10.143, 7.243, 7.279], [4.354, 6.725, 5.342], [0.763, 8.556, 9.504], [5.759, 7.363, 11.315], [6.974, 2.933, 9.691], [9.003, 0.622, 7.999], [7.481, 0.161, 7.569], [2.098, 1.794, 12.274], [3.944, 5.013, 22.496], [5.094, 3.262, 22.92], [8.142, 8.566, 18.711], [5.549, 3.148, 17.475], [0.199, 6.962, 17.123], [0.259, 10.28, 17.323], [10.344, 3.272, 22.924], [4.201, 8.431, 17.193], [4.301, 1.463, 17.43], [7.34, 2.946, 15.516], [2.652, 3.27, 22.871], [7.576, 6.755, 14.366], [5.415, 5.013, 21.106], [9.226, 6.561, 18.473], [1.518, 6.883, 19.265], [5.414, 8.515, 21.104], [10.341, 10.271, 22.919], [5.415, 10.236, 17.601], [7.899, 10.269, 22.87], [7.941, 8.519, 20.912], [5.415, 1.516, 21.102], [10.214, 6.557, 15.238], [2.65, 10.266, 22.867], [1.485, 10.191, 19.185], [1.207, 5.202, 17.468], [2.694, 1.522, 20.912], [9.802, 3.98, 15.893], [2.692, 8.52, 20.907], [6.754, 1.425, 17.439], [5.092, 10.265, 22.917], [5.089, 6.763, 22.919], [6.576, 5.05, 17.407], [5.437, 6.784, 17.667], [1.28, 10.272, 21.394], [2.906, 1.507, 18.823], [7.943, 5.018, 20.915], [10.34, 6.768, 22.92], [4.909, 8.208, 13.874], [7.898, 6.772, 22.87], [6.734, 8.428, 17.226], [6.533, 3.266, 21.395], [8.235, 1.613, 18.75], [1.283, 3.272, 21.396], [3.999, 10.184, 19.098], [6.79, 6.828, 19.273], [7.944, 1.521, 20.914], [9.328, 3.417, 18.599], [7.902, 3.269, 22.871], [2.771, 5.098, 18.79], [3.942, 8.514, 22.493], [9.192, 8.518, 22.498], [8.031, 4.981, 18.834], [6.529, 6.765, 21.395], [9.196, 5.018, 22.499], [2.648, 6.77, 22.863], [3.948, 1.515, 22.495], [4.071, 6.708, 19.09], [0.612, 3.278, 17.234], [6.531, 10.267, 21.394], [0.164, 8.52, 21.108], [1.57, 3.278, 19.207], [6.826, 3.235, 19.279], [1.556, 8.533, 17.112], [5.291, 10.397, 15.579], [9.196, 1.521, 22.499], [2.816, 8.51, 18.798], [0.166, 1.524, 21.108], [2.693, 5.015, 20.91], [1.278, 6.769, 21.391], [9.464, 8.65, 17.131], [4.062, 3.466, 18.83], [0.164, 5.019, 21.106], [3.926, 5.302, 16.854], [9.311, 10.418, 18.835], [0.987, 4.036, 9.456], [10.002, 0.16, 12.736], [8.206, 1.917, 11.811], [6.804, 10.139, 19.248], [5.582, 6.13, 13.345], [1.504, 10.041, 11.118], [1.523, 1.447, 17.34], [6.931, 8.949, 14.807], [3.287, 9.114, 15.075], [1.106, 3.543, 13.372], [1.566, 9.093, 13.22], [6.084, 1.573, 14.956], [8.009, 4.997, 10.666], [4.751, 8.762, 12.096]]}, "structure_after_r2SCAN": {"cell_angstrom": [10.5, 10.5, 28.0], "elements": "O O O O O Si Si Si Si O Si Si O O O O O O O O Si Si O O Si Si O O O O Si O O Si Si O O Si O O Si Si Si Si O Si O O O O O O Si Si O O O Si O O O O O Si O O O O O Si O O Hf O Hf Hf Hf Hf O O O O O O O O O O O Hf O O O O O O O O O O O O O O Hf Hf Hf O O O O O Hf Hf Hf O O O O O Hf Hf Hf Hf Hf Hf O Hf O Hf Hf O O O O O Hf Hf O O Hf O O O O O Ca O O O Ca Ca O Ca Ca Ca O Mg O Mg", "tags": "0110100111100100111001010110001111000011111110111000011100000000001110012211112111212112212221211212122112122121212112121221222211221111212221121111111111111111", "positions_angstrom": [[1.5, 6.109, 8.41], [9.428, 6.099, 12.538], [0.221, 10.338, 14.928], [9.453, 1.032, 5.084], [9.288, 8.547, 13.495], [4.208, 8.184, 6.089], [9.647, 2.476, 5.878], [9.02, 6.973, 13.878], [0.044, 9.594, 13.52], [3.857, 9.887, 10.799], [7.071, 4.501, 9.33], [3.072, 6.487, 8.277], [7.533, 4.379, 7.78], [9.213, 1.88, 16.374], [8.498, 3.562, 5.465], [2.8, 2.696, 7.403], [2.132, 1.598, 9.642], [2.755, 3.984, 10.572], [2.012, 3.696, 15.445], [9.347, 2.106, 7.442], [7.524, 4.675, 6.194], [9.45, 5.378, 11.097], [7.769, 8.031, 7.522], [4.423, 1.925, 10.938], [6.704, 9.218, 7.552], [0.273, 7.235, 8.799], [3.371, 5.205, 13.73], [3.265, 4.152, 5.318], [8.193, 6.123, 5.809], [9.105, 8.671, 5.282], [2.895, 2.482, 11.033], [9.613, 2.275, 13.742], [8.87, 0.897, 9.575], [8.829, 2.899, 15.053], [9.963, 10.041, 5.595], [0.976, 9.902, 5.076], [5.645, 8.907, 6.367], [2.952, 1.328, 8.267], [6.404, 0.404, 10.329], [10.447, 4.142, 11.188], [3.404, 4.471, 15.133], [5.46, 7.187, 9.746], [7.511, 1.59, 10.274], [8.746, 1.172, 12.908], [9.898, 6.288, 9.797], [2.338, 2.895, 5.846], [7.562, 0.55, 13.788], [3.813, 6.89, 9.667], [6.05, 5.75, 9.223], [3.351, 7.867, 7.442], [0.69, 3.065, 5.714], [9.98, 10.101, 7.217], [4.397, 5.188, 5.957], [4.794, 0.529, 10.173], [5.878, 8.563, 8.895], [4.724, 3.476, 15.195], [5.934, 4.643, 5.754], [2.359, 10.478, 5.691], [3.961, 5.355, 7.525], [3.424, 9.337, 5.269], [2.252, 0.192, 7.323], [2.692, 1.472, 5.096], [4.458, 0.77, 8.531], [8.807, 7.499, 6.415], [10.143, 7.243, 7.279], [4.354, 6.725, 5.342], [0.765, 8.564, 9.455], [5.701, 7.357, 11.311], [6.817, 2.892, 9.586], [9.003, 0.622, 7.999], [7.481, 0.161, 7.569], [2.036, 1.928, 12.236], [3.693, 5.292, 22.11], [4.843, 3.541, 22.535], [7.907, 8.85, 18.337], [5.24, 3.466, 17.184], [0.039, 7.233, 16.946], [0.025, 10.531, 16.944], [10.093, 3.551, 22.539], [4.012, 8.72, 16.857], [4.066, 1.747, 17.072], [7.33, 3.228, 14.751], [2.401, 3.549, 22.486], [7.452, 6.849, 14.174], [5.164, 5.292, 20.721], [8.993, 6.842, 18.222], [1.264, 7.164, 18.87], [5.162, 8.794, 20.719], [10.09, 10.55, 22.534], [5.189, 10.525, 17.198], [7.648, 10.548, 22.485], [7.69, 8.798, 20.527], [5.164, 1.796, 20.716], [10.061, 6.747, 15.096], [2.398, 10.546, 22.482], [1.25, 10.46, 18.826], [1.015, 5.43, 17.111], [2.442, 1.801, 20.527], [9.784, 4.16, 15.345], [2.44, 8.8, 20.522], [6.531, 1.784, 16.898], [4.84, 10.544, 22.532], [4.838, 7.042, 22.534], [6.374, 5.318, 17.017], [5.232, 7.057, 17.279], [1.028, 10.551, 21.009], [2.649, 1.745, 18.459], [7.691, 5.297, 20.53], [10.089, 7.047, 22.535], [4.643, 8.1, 13.777], [7.646, 7.051, 22.485], [6.536, 8.688, 16.84], [6.282, 3.545, 21.01], [7.97, 1.89, 18.301], [1.032, 3.551, 21.011], [3.778, 10.462, 18.722], [6.523, 7.111, 18.886], [7.693, 1.8, 20.528], [9.064, 3.713, 18.149], [7.65, 3.548, 22.486], [2.55, 5.341, 18.429], [3.691, 8.794, 22.108], [8.941, 8.797, 22.113], [7.798, 5.26, 18.459], [6.278, 7.044, 21.01], [8.944, 5.297, 22.114], [2.397, 7.049, 22.478], [3.696, 1.794, 22.11], [3.823, 6.964, 18.677], [0.406, 3.513, 16.864], [6.279, 10.546, 21.009], [-0.088, 8.8, 20.723], [1.312, 3.524, 18.84], [6.574, 3.494, 18.884], [1.374, 8.815, 16.774], [5.096, 10.61, 15.18], [8.945, 1.8, 22.114], [2.619, 8.79, 18.435], [-0.086, 1.803, 20.723], [2.442, 5.294, 20.525], [1.027, 7.048, 21.006], [9.27, 8.88, 16.837], [3.799, 3.708, 18.554], [-0.088, 5.298, 20.721], [3.774, 5.45, 16.51], [9.062, 10.718, 18.439], [1.039, 3.97, 9.314], [9.921, 0.153, 12.366], [8.07, 2.01, 11.697], [6.574, 10.492, 18.815], [5.523, 6.03, 13.283], [1.367, 10.172, 10.929], [1.282, 1.67, 16.972], [6.688, 9.042, 14.404], [3.1, 9.328, 14.796], [1.037, 3.746, 13.235], [1.484, 9.122, 12.962], [6.089, 1.758, 14.718], [7.973, 4.905, 10.607], [4.186, 8.395, 11.951]]}, "run_times": ["melt and quench of 2 cells with the learned potential PET-MAD, 64 runs (160 atoms): 1,933 to 5,438 s each on 4 vCPUs (AMD EPYC, Intel Xeon).", "r²SCAN relaxation, 127 runs (160 atoms): 93 to 488 s each on 16 vCPUs (AMD EPYC, Intel Xeon).", "HSE06 single point, 4 runs (160 atoms): 426 to 916 s each on 16 vCPUs (AMD EPYC, Intel Xeon)."]}